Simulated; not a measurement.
{"formula": "YScS3", "space_group": "Pnma", "property": "Bader charges", "method": {"name": "r²SCAN, with Bader's analysis of the density", "program": "our DFT code", "known_error": "In our tests on over 100 crystals, our DFT code's and VASP's mean charges of an element differed by 0.01 e in the median, and by about 0.3 e at most, in perchlorates, where our DFT code's match a calculation with all the electrons."}, "notes": ["A Bader charge is not an oxidation state: in a salt it's usually smaller, and in an alloy it also counts how the atoms share the space.", "Our own script averages the atoms' charges, and gives any maximum of the density on a bond between two like atoms of a non-metal or metalloid to those atoms.", "The remaining notes are on the crystal's structure and ground state.", "The gap in r²SCAN is typically 20 to 30% too narrow, by our tests."], "values": {"mean_charges_e": {"Y": 2.06, "Sc": 1.88, "S": -1.31}, "mean_basin_volumes_Å3": {"Y": 14.7, "Sc": 9.8, "S": 27.3}}, "structure": {"cell": {"a": 7.006, "b": 9.522, "c": 6.385}, "sites": [["Y", "4c", 0.0998, 0.25, 0.4601], ["Sc", "4a", 0, 0, 0], ["S", "4c", 0.4518, 0.25, 0.6435], ["S", "8d", 0.1849, 0.5708, 0.6768]], "relaxed_in": "r²SCAN", "starting_structure": "a calculated one from the Materials Project"}, "ground_state": {"method": "r²SCAN", "program": "our DFT code", "energy_above_hull_meV_per_atom": 11, "magnetic_order": "none"}, "run_times": {"this_property": ["Our DFT code, r²SCAN single point with Bader charges (20 atoms, 96 k-points): 22 s on 4 vCPUs (AMD EPYC)."]}}